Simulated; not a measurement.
{"formula": "LiMnPO4", "space_group": "Cmcm", "property": "orbital make-up of the electronic states", "method": {"name": "r²SCAN+U (U = 1.7 eV on Mn), with Löwdin's projections of the states", "program": "our DFT code", "known_error": "In our tests on eleven compounds of Cr to Ni, VASP's U, which acts on other orbitals than our DFT code's, gave the d states 1 to 9 points more of the valence edge, in one made the lowest empty state another band's, and moved the d states' centre up by up to 0.4 eV and the anion's p down by up to 0.6 in the five where those were compared, while another choice of orbitals often changes a share by 10 to 60% of itself."}, "notes": ["Our DFT code projects the states on free atoms' orbitals, made orthogonal by Löwdin's method, and our own script averages over energy, so counts and shares are approximate.", "A shell's centre is the mean energy of the middle 80% of its filled states, over all its element's atoms, and its marks are the means around their 10% and 90% points. Its count includes its share of the bonds, so a formally empty shell has one too.", "What a shell has below the lowest energy that is counted, as in the 2s bands of N, O and F, is left out, so its count can be short.", "Energies are from the valence-band top, and states are counted down to −12 eV. A shell may have gaps between its marks, so its centre is a mean and needn't be a level. Weight in a distant band can pull a mark far out, and the centre too.", "The U lowers the filled states of the shell that it acts on and raises the empty ones, so these figures depend on its size.", "The shares of the highest filled and the lowest empty state are means over any states that are degenerate with them. Those within 0.3 eV can differ, since a flatter band nearby can outweigh that state.", "The remaining notes are on the crystal's structure and ground state.", "In our tests on oxides of divalent Mn or Ni, the gap in r²SCAN with a U was mostly too narrow, by up to 1.8 eV.", "r²SCAN+U can choose the wrong magnetic order, or give one to a crystal that really has none."], "caution": "Some of these results are doubtful; see the notes after them.", "values": {"filled_shells": {"Mn 3d": {"electrons_per_atom": 5.2, "centre_eV": -2.17, "lower_mark_eV": -5.0, "upper_mark_eV": -0.3}, "P 3p": {"electrons_per_atom": 1.1, "centre_eV": -6.31, "lower_mark_eV": -7.0, "upper_mark_eV": -3.6}, "O 2p": {"electrons_per_atom": 5.1, "centre_eV": -4.06, "lower_mark_eV": -7.3, "upper_mark_eV": -1.6}}, "shares_within_0.3_eV_of_the_valence_band_top_percent": {"Mn 3d": 55, "O 2p": 40, "P 3p": 1, "the rest": 4}, "shares_within_0.3_eV_of_the_conduction_band_bottom_percent": {"Mn 3d": 17, "O 2p": 3, "P 3p": 1, "the rest": 78}, "shares_of_the_highest_filled_state_percent": {"Mn 3d": 53, "O 2p": 42, "P 3p": 1, "the rest": 4}, "shares_of_the_lowest_empty_state_percent": {"Mn 3d": 8, "O 2p": 1, "P 3p": 1, "the rest": 89}}, "structure": {"cell": {"a": 5.59, "b": 8.386, "c": 6.227}, "sites": [["Li", "4c", 0, 0.3354, 0.25], ["Mn", "4a", 0, 0, 0], ["P", "4c", 0, 0.6459, 0.25], ["O", "8f", 0, 0.2521, 0.5473], ["O", "8g", 0.2214, 0.5316, 0.25]], "relaxed_in": "r²SCAN+U (U = 1.7 eV on Mn)", "starting_structure": "a calculated one from the Materials Cloud three-dimensional crystals database, as copied in the data set Massive Atomic Diversity"}, "ground_state": {"method": "r²SCAN+U", "program": "our DFT code", "energy_above_hull_meV_per_atom": 17, "magnetic_order": "antiferromagnetic"}, "notes_on_the_results": {"notes": ["The rest of the states lies in shells that aren't named, such as most elements' outer s, or in no orbital, as between the atoms. At the conduction-band bottom it is so large that the named shells are a poor description. Most metals' empty p shells aren't projected on, so their neighbours' counts and shares take in part of that weight.", "The remaining notes are on the crystal's structure and ground state.", "The crystal lies 17 meV per atom above another structure of this formula, a measured one (COD 9011037) in space group Pnma."]}, "run_times": {"this_property": ["Our DFT code, r²SCAN+U single point with density of states (14 atoms, 144 k-points, 1,296-point k-mesh for the density of states, spin-polarised): 33 s on 16 vCPUs (AMD EPYC)."]}}